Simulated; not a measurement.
{"formula": "Er(OH)3", "space_group": "P6_3/m", "property": "surface energy and band edges", "of": {"face": "(1 1 -2 0)", "termination": "2 H, with O at 0.21 Å and O at 0.91 Å beneath it as cut"}, "method": {"name": "r²SCAN on a slab, with HSE06 for the band edges that are marked so", "program": "our DFT code", "known_error": "In our tests on ten faces, ionisation energies were on average 0.4 eV off in HSE06 and 0.8 in r²SCAN, and up to 1.1 and 1.7 too low (MgO), and seven faces' affinities 0.3 and 0.4 eV off on average, and up to 0.9 and 1.2; the surface energy is untested."}, "notes": ["The band edges are the crystal's own, and leave out the face's states in the gap.", "The cut isn't flat, but goes round some atoms.", "The band edges leave out the 4f levels of Er, which may really lie in the gap and set the ionisation energy or the affinity.", "The slab is bare and stoichiometric. A learned potential (PET-OMat) chose its cut and starting positions, from which r²SCAN relaxed it, with its middle held. A reconstruction may have been missed.", "The remaining notes are on the crystal's structure and ground state.", "Er is calculated as trivalent, with its 4f electrons held in the core, so their moment and levels are left out. Its PAW file is pslibrary's, regenerated with an added f projector that was set by agreement with VASP.", "The gap in r²SCAN is usually too narrow, but the 4f levels that are left out, above all Pr's and Tb's, can really lie inside a wide gap, and make the real one narrower still."], "caution": "The crystal's structure or ground state is in some doubt; see the notes after the results.", "structure": {"cell": {"a": 6.216, "c": 3.474}, "sites": [["Er", "2c", "1/3", "2/3", 0.25], ["O", "6h", 0.3968, 0.0848, 0.25], ["H", "6h", 0.277, 0.1397, 0.25]], "relaxed_in": "r²SCAN", "starting_structure": "a measured one from the Crystallography Open Database", "slab": {"atoms": 84, "thickness_A": 18.6, "surface_cell": {"a": 3.47, "b": 10.77, "gamma": 90.0}}}, "values": {"surface_energy_J_per_m2": 0.41, "ionisation_energy_eV": 5.77, "electron_affinity_eV": 1.4, "ionisation_energy_hse06_eV": 6.55, "electron_affinity_hse06_eV": 1.04, "gap_at_face_eV": 4.23, "empty_surface_states_below_conduction_bottom_eV": 0.14, "tensile_surface_stress_averaged_over_directions_N_per_m": 0.8, "outer_atoms_move_out_from_slab_middle_A": {"H": {"least": 0.01, "greatest": 0.48}}}, "ground_state": {"method": "r²SCAN", "program": "our DFT code", "energy_above_hull_meV_per_atom": 0, "magnetic_order_without_4f_moments": "none"}, "notes_on_the_results": {"notes": ["The cut breaks 10.7 Er–O (2.43 Å) bonds per nm², besides 21.4 H···O (2.30 Å) hydrogen bonds, for the two new faces together.", "The remaining notes are on the crystal's structure and ground state.", "Learned potentials relaxed some other structures of this formula and put them higher, and DFT didn't calculate them, so one may still be lower."]}, "run_times": {"this_property": ["The learned potential PET-OMat, first guess at the structure, which DFT may not use (14 atoms): 12 s on 4 vCPUs (AMD EPYC).", "The learned potential PET-OMat, screening and relaxations of candidate slabs, 3 runs (at most 128 atoms): from 2.9 min (1 face) to 8.4 min (12 faces) on 16 vCPUs (AMD EPYC), summing to 15 min.", "Our DFT code, r²SCAN relaxation in a fixed cell, 6 runs (cell with vacuum): from 12 s (28 atoms, 15 k-points, 6 steps) to 32 s (84 atoms, 9 k-points, 8 steps) on 16 vCPUs, summing to 2.2 min.", "Our DFT code, r²SCAN single point, 6 runs: from 8 s (14 atoms, 120 k-points) to 22 s (56 atoms, 4 k-points, cell with vacuum) on 4 vCPUs (AMD EPYC), summing to 74 s.", "Our DFT code, r²SCAN single point, 6 runs (cell with vacuum): from 9 s (42 atoms, 24 k-points) to 20 s (84 atoms, 12 k-points) on 16 vCPUs (AMD EPYC), summing to 87 s.", "Our DFT code, r²SCAN single point with band energies, 3 runs (cell with vacuum): from 17 s (42 atoms, 24 k-points, bands at 28 k-points) to 36 s (84 atoms, 12 k-points, bands at 20 k-points) on 16 vCPUs (AMD EPYC), summing to 86 s.", "Our DFT code, r²SCAN single point with band energies, 2 runs (14 atoms, bands at 1 k-point): 7 s (54 k-points) and 7 s (96 k-points) on 4 vCPUs (AMD EPYC).", "Our DFT code, HSE06 single point, 4 runs: from 11 s (14 atoms, 54 k-points) to 7.1 min (56 atoms, 8 k-points, cell with vacuum) on 16 vCPUs (AMD EPYC), summing to 14 min.", "Together these used 9.1 vCPU-hours.", "These runs were for 3 cuts of its faces together."]}}